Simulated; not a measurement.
{"formula": "La6CBi3", "space_group": "P2_1/c", "property": "magnetic ground state among collinear orders", "method": {"name": "r²SCAN+rVV10", "program": "dft", "known_error": "On metals with no moment on V to Ni or in an f shell in our tests, it told rightly whether a magnet has a net moment or is an antiferromagnet in 4 of 7, gave moments to 7 of 18 that have no magnetic order, and made weak magnets' moments several times too large. Its competing phases and elements may have used any of our builds. Put on one zero, their energies agreed within 0.13 meV per atom in nine of ten, but about one magnetic run in fifty ended in another state."}, "notes": ["The moments are spins alone, and a site's is that within a sphere whose radius is about 0.4 of its atom's shortest bond.", "A label such as La1 counts that element's sites, in the structure's order.", "The values leave out spin–orbit coupling.", "r²SCAN+rVV10 can give a metal moments that are too large, or that the real one lacks, and can choose the wrong order."], "caution": "Some of these results are doubtful; see the notes after them.", "values": {"magnetic_order": "antiferromagnetic", "kind_of_order_is_decided_in_this_method": true, "net_moment_μB_per_formula_unit": 0.0, "site_moments_μB": {"La1": [0.03, -0.03], "La3": [0.06, -0.06]}, "list_of_orders": [{"order": "the ground state's order (spins opposed in all of the La3–La3 pairs at 3.75 Å and half at 6.23 Å)", "energy_meV_per_magnetic_atom": -13.0}, {"order": "parallel spins (0.2 μB on La)", "energy_meV_per_magnetic_atom": 0}, {"order": "spins opposed in none of the La3–La3 pairs at 3.75 Å and half at 6.23 Å", "energy_meV_per_magnetic_atom": 2.9}, {"order": "parallel spins on La3 with La2 and the smaller La3 opposed", "energy_meV_per_magnetic_atom": 8.9}]}, "structure": {"cell": {"a": 6.961, "b": 8.545, "c": 13.104, "beta": 122.6}, "sites": [["La", "4e", 0.0906, 0.0388, 0.223], ["La", "4e", 0.1839, 0.7208, 0.0551], ["La", "4e", 0.3778, 0.1538, 0.0493], ["C", "2a", 0, 0, 0], ["Bi", "2d", 0.5, 0, 0.5], ["Bi", "4e", 0.3169, 0.1099, 0.74]], "relaxed_in": "r²SCAN+rVV10", "starting_structure": "a calculated one from the Alexandria database"}, "ground_state": {"method": "r²SCAN+rVV10", "program": "dft", "energy_above_hull_meV_per_atom": 81}, "notes_on_the_results": {"notes": ["By their coarse meshes of k-points, the list's energies can be several meV off.", "Spins are parallel out to 3.68 Å, and opposed in all of the La3–La3 pairs at 3.72 Å and in none of the La1–La3 pairs at 3.88 Å.", "This is the lowest state found from 14 collinear starts. The list's distances and energies, per magnetic atom, are from rougher runs with fewer k-points, on the structure relaxed from parallel spins. With the two compared states relaxed and with the full k-points, this state lies 16.1 meV per magnetic atom below parallel spins. Most of the moment lies outside the spheres of the atoms that count as magnetic, so these energies aren't couplings between those atoms' spins. The list leaves out the state without moments, which lies at +75. The atoms that count as magnetic here are half of the La."]}}